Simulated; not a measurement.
{"formula": "C8H6Br2CdN4", "space_group": "Cmcm", "property": "phonon spectrum", "method": {"name": "harmonic phonons by finite displacements in r²SCAN+rVV10", "program": "Our DFT code for the forces and phonopy 4.13 for the interpolation, with our own scripts for the force constants and sums", "known_error": "In our tests of r²SCAN, 11 of 136 crystals with a measured structure had an imaginary mode, and in 7 crystals whose lowest mode was at 20i to 73i cm⁻¹, VASP's lay within 9 cm⁻¹ of it."}, "notes": ["The force constants are from frozen waves at 6 distinct wavevectors, on a superlattice that is at least 15 Å across.", "The LO–TO splitting is from Born charges and ε∞ found by perturbation theory in our DFT code with r²SCAN.", "The zone's boundary is listed only where a wave doubles the cell.", "The dispersion's lines are in the reciprocal axes of the conventional cell, and run from Γ up to the wave that doubles the primitive cell. A point with * is interpolated, which is least sure for the lowest branches, and can make a real mode imaginary. At ζ = 0 the longitudinal modes have their shift for that direction. Only the lowest and the highest modes are listed, and … stands for the rest.", "A negative frequency is an imaginary one.", "Wavevectors q are in the reciprocal axes of the conventional cell.", "The remaining notes are on the crystal's structure and ground state.", "The gap in r²SCAN+rVV10 is typically 20 to 30% too narrow, by our tests."], "caution": "Some of these results are doubtful; see the notes after them.", "values": {"has_imaginary_modes": true, "most_imaginary_frequency_cm-1": -38, "most_imaginary_at": "Γ", "highest_frequency_cm-1": 3218, "optical_frequencies_at_gamma_cm-1": [-38, 29, 40, 47, 58, 61, 63, 63, 70, 70, 77, 77, 80, 84, 95, 95, 97, 101, 110, 120, 124, 130, 132, 140, 151, 153, 158, 159, 165, 170, 171, 216, 218, 246, 253, 357, 357, 363, 366, 384, 384, 419, 427, 427, 427, 572, 573, 652, 653, 683, 683, 685, 688, 757, 758, 773, 773, 813, 815, 839, 847, 875, 877, 922, 923, 929, 932, 988, 989, 993, 997, 1020, 1022, 1056, 1056, 1068, 1069, 1069, 1071, 1095, 1096, 1135, 1136, 1159, 1159, 1232, 1235, 1247, 1250, 1311, 1312, 1316, 1317, 1345, 1346, 1362, 1362, 1411, 1411, 1479, 1479, 1513, 1513, 1558, 1559, 1588, 1588, 1613, 1614, 1616, 1617, 3174, 3174, 3190, 3190, 3196, 3196, 3207, 3207, 3216, 3216, 3217, 3217], "frequencies_at_zone_boundary_cm-1": {"q = (0, 0, 1/2)": [-27, -27, 21, 21, 22, 22, 57, 57, 67, 67, 67, 67, 77, 77, 79, 79, 91, 91, 98, 98, 113, 113, 122, 122, 128, 128, 144, 144, 162, 162, 168, 168, 168, 168, 217, 217, 250, 250, 357, 357, 364, 364, 385, 385, 425, 425, 427, 427, 573, 573, 652, 652, 683, 683, 687, 687, 758, 758, 773, 773, 814, 814, 846, 846, 876, 876, 923, 923, 932, 932, 989, 989, 995, 995, 1021, 1021, 1056, 1056, 1068, 1068, 1070, 1070, 1095, 1095, 1136, 1136, 1159, 1159, 1233, 1233, 1248, 1248, 1311, 1311, 1316, 1316, 1345, 1345, 1362, 1362, 1411, 1411, 1479, 1479, 1513, 1513, 1558, 1558, 1588, 1588, 1614, 1614, 1616, 1616, 3174, 3174, 3190, 3190, 3196, 3196, 3207, 3207, 3216, 3216, 3217, 3217], "q = (1/2, 1/2, 0)": [-21, -3, 27, 38, 43, 53, 54, 57, 60, 60, 67, 68, 78, 79, 85, 89, 93, 96, 100, 106, 109, 114, 116, 122, 124, 129, 134, 146, 151, 155, 155, 159, 160, 167, 214, 214, 245, 254, 360, 362, 368, 371, 379, 380, 419, 422, 426, 427, 572, 574, 651, 652, 684, 685, 686, 687, 757, 759, 774, 775, 811, 813, 840, 842, 875, 876, 922, 923, 932, 936, 989, 989, 994, 994, 1020, 1022, 1057, 1058, 1066, 1067, 1071, 1073, 1095, 1096, 1136, 1137, 1159, 1160, 1232, 1235, 1247, 1249, 1314, 1315, 1316, 1317, 1343, 1344, 1361, 1362, 1410, 1411, 1478, 1478, 1514, 1514, 1558, 1559, 1588, 1588, 1615, 1616, 1616, 1616, 3174, 3174, 3190, 3191, 3196, 3196, 3207, 3207, 3216, 3216, 3217, 3217], "q = (1, 0, 0)": [3, 32, 33, 33, 36, 44, 49, 54, 54, 57, 58, 60, 66, 77, 82, 85, 89, 91, 100, 106, 108, 110, 116, 118, 126, 136, 138, 156, 157, 160, 160, 161, 166, 172, 216, 217, 246, 252, 362, 363, 363, 364, 375, 376, 419, 420, 425, 425, 572, 575, 651, 651, 685, 685, 687, 687, 757, 759, 774, 777, 809, 812, 839, 841, 873, 874, 923, 923, 934, 939, 988, 988, 993, 997, 1020, 1022, 1058, 1061, 1064, 1064, 1074, 1076, 1095, 1096, 1136, 1137, 1160, 1161, 1232, 1235, 1247, 1248, 1316, 1317, 1318, 1319, 1341, 1341, 1360, 1361, 1409, 1409, 1477, 1477, 1515, 1516, 1558, 1559, 1588, 1588, 1615, 1616, 1617, 1617, 3174, 3174, 3190, 3191, 3196, 3196, 3207, 3207, 3216, 3216, 3217, 3218], "q = (1/2, 1/2, 1/2)": [19, 19, 39, 39, 44, 44, 55, 55, 59, 59, 70, 70, 85, 85, 87, 87, 97, 97, 103, 103, 111, 111, 119, 119, 131, 131, 144, 144, 149, 149, 156, 156, 158, 158, 214, 214, 250, 250, 362, 362, 369, 369, 380, 380, 421, 421, 426, 426, 573, 573, 651, 651, 685, 685, 686, 686, 758, 758, 774, 774, 812, 812, 842, 842, 876, 876, 923, 923, 935, 935, 989, 989, 994, 994, 1020, 1020, 1058, 1058, 1066, 1066, 1072, 1072, 1096, 1096, 1136, 1136, 1159, 1159, 1234, 1234, 1248, 1248, 1315, 1315, 1316, 1316, 1343, 1343, 1361, 1361, 1410, 1410, 1478, 1478, 1514, 1514, 1558, 1558, 1588, 1588, 1615, 1615, 1616, 1616, 3174, 3174, 3190, 3190, 3196, 3196, 3207, 3207, 3216, 3216, 3217, 3217], "q = (1, 0, 1/2)": [23, 23, 34, 34, 34, 34, 55, 55, 58, 58, 68, 68, 78, 78, 83, 83, 88, 88, 101, 101, 117, 117, 119, 119, 132, 132, 146, 146, 151, 151, 162, 162, 169, 169, 216, 216, 249, 249, 363, 363, 364, 364, 376, 376, 420, 420, 425, 425, 574, 574, 651, 651, 685, 685, 687, 687, 758, 758, 776, 776, 810, 810, 841, 841, 873, 873, 923, 923, 937, 937, 988, 988, 995, 995, 1020, 1020, 1059, 1059, 1064, 1064, 1074, 1074, 1095, 1095, 1136, 1136, 1160, 1160, 1234, 1234, 1247, 1247, 1316, 1316, 1318, 1318, 1341, 1341, 1360, 1360, 1409, 1409, 1477, 1477, 1515, 1515, 1559, 1559, 1588, 1588, 1616, 1616, 1617, 1617, 3174, 3174, 3190, 3190, 3196, 3196, 3207, 3207, 3216, 3216, 3217, 3217]}, "dispersion_cm-1": {"(ζ, 0, 0)": {"ζ = 0": [-38, 0, 0, 0, 29, 40, 47, 58, 61, 63, 63, 70, 70, 77, 77, 80, 93, "…", 3207, 3216, 3216, 3217, 3217], "ζ = 1/2*": [7, 20, 27, 33, 35, 50, 55, 56, 59, 61, 66, 69, 77, 78, 89, "…", 3207, 3207, 3216, 3216, 3217, 3217], "ζ = 1": [3, 32, 33, 33, 36, 44, 49, 53, 54, 57, 58, 60, 66, 77, 82, "…", 3207, 3216, 3216, 3217, 3218]}, "(0, ζ, 0)": {"ζ = 0": [-38, 0, 0, 0, 29, 40, 47, 58, 61, 63, 63, 70, 70, 77, 77, 80, 84, "…", 3207, 3216, 3216, 3217, 3217], "ζ = 1/2*": [-34, 9, 17, 27, 44, 45, 49, 49, 58, 59, 63, 67, 67, 78, 84, 84, "…", 3208, 3216, 3216, 3217, 3217], "ζ = 1": [3, 32, 33, 33, 36, 44, 49, 53, 54, 57, 58, 60, 66, 77, 82, "…", 3207, 3216, 3216, 3217, 3218]}, "(0, 0, ζ)": {"ζ = 0": [-38, 0, 0, 0, 29, 40, 47, 58, 61, 63, 63, 70, 71, 77, 77, 80, 84, "…", 3207, 3216, 3216, 3217, 3217], "ζ = 1/4*": [-36, 0, 10, 12, 32, 33, 44, 56, 61, 67, 68, 70, 74, 76, 80, "…", 3207, 3216, 3216, 3217, 3217], "ζ = 1/2": [-27, -27, 21, 21, 22, 22, 57, 57, 67, 67, 67, 67, 77, 77, 79, 79, 91, 91, 98, 98, 113, 113, 122, 122, 128, 128, 144, 144, 162, 162, "…", 3190, 3190, 3196, 3196, 3207, 3207, 3216, 3216, 3217, 3217]}}, "density_of_states": {"bin_width_cm-1": 200, "percent_of_modes": [26, 8, 5, 8, 11, 11, 10, 8, 3, 0, 0, 0, 0, 0, 0, 5, 5], "percent_imaginary": 0.7}, "mean_frequency_cm-1": null, "zero_point_energy_meV_per_atom": null, "vibrational_entropy_J_per_K_mol_atoms": null, "isochoric_heat_capacity_J_per_K_mol_atoms": null}, "structure": {"cell": {"a": 11.702, "b": 11.861, "c": 7.804}, "sites": [["Cd", "4c", 0, 0.0101, 0.25], ["C", "8g", 0.0629, 0.4904, 0.25], ["C", "8g", 0.1264, 0.3916, 0.25], ["C", "8g", 0.1266, 0.5909, 0.25], ["C", "8g", 0.2446, 0.4008, 0.25], ["N", "8g", 0.2017, 0.9996, 0.25], ["N", "8g", 0.2398, 0.5955, 0.25], ["H", "8g", 0.0855, 0.6727, 0.25], ["H", "8g", 0.0886, 0.3084, 0.25], ["H", "8g", 0.2014, 0.8269, 0.25], ["Br", "8f", 0, 0.1651, 0.5079]], "relaxed_in": "r²SCAN+rVV10", "starting_structure": "a measured one from the Crystallography Open Database"}, "ground_state": {"method": "r²SCAN+rVV10", "program": "our DFT code", "energy_above_hull_meV_per_atom": 310, "magnetic_order": "none"}, "notes_on_the_results": {"notes": ["There are imaginary modes at 3 of the 6 wavevectors that were calculated. The lowest calculated mode is 38i cm⁻¹ at Γ. It has 41% of its kinetic energy on Br, 33% on C, 15% on N and 11% on H. H moves furthest. So the crystal would distort at 0 K, unless zero-point motion prevents it. Heat can make such a structure stable, which harmonic phonons can't show.", "The optical frequencies at Γ are without the shift of the longitudinal modes, which takes none above the highest.", "The sums over the modes don't count as values, since they need every mode to be real. With every imaginary mode, which is 0.7% of all, taken as a real one of the same size, the sums over the zone give a mean frequency of 951 cm⁻¹, a zero-point energy of 176.9 meV per atom, and at 298 K an entropy of 15.6 and a heat capacity of 11.2 J/(K·mol of atoms). The lowest gap in the spectrum runs from 178 to 214 cm⁻¹."]}, "run_times": {"this_property": ["Our DFT code, r²SCAN+rVV10 single point, 171 runs: from 12 s (42 atoms, 4×4×4 k-mesh) to 71 s (84 atoms, 32 k-points) on 16 vCPUs, summing to 99 min.", "Our DFT code, r²SCAN DFPT permittivity and Born charges with their ground state (42 atoms, 32 k-points, further k-points of its own for the field's response): 24 s on 16 vCPUs (AMD EPYC).", "phonopy, phonon spectrum and thermal properties from given force constants (42 atoms): 12 s on 4 vCPUs (AMD EPYC).", "phonopy, phonon density of states from given force constants (42 atoms): 4 s on 4 vCPUs (AMD EPYC).", "phonopy, phonon dispersion from given force constants (42 atoms): 2 s on 4 vCPUs (AMD EPYC).", "Together these used 27 vCPU-hours."]}}